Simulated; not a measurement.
{"formula": "Sr4PtO6", "space_group": "R-3c", "property": "shifts of the vibrations at Γ with pressure", "method": {"name": "harmonic modes at Γ, from force constants by perturbation theory in r²SCAN, in cells with 2% less and more volume, with the shape and atoms relaxed", "program": "The DFT code, with our own scripts for the modes and their slopes", "known_error": "In our tests on 14 insulators without moments, half of 62 measured slopes, all under 10 cm⁻¹ per GPa, were met within 0.4, and nine in ten within 1.1."}, "notes": ["A Grüneisen parameter is −d ln ν/d ln V, and a slope is that times the frequency over the bulk modulus, both at zero pressure and 0 K.", "In our tests, two codes' Grüneisen parameters differed by up to 0.15 for lines above 170 cm⁻¹, and mostly by up to 0.4 for those from 90 to 150, and none under 90 was compared. For a line near 90 cm⁻¹ that pressure softens fast, they were −5.9 and −4.4.", "Polar modes are taken at their transverse frequencies.", "The values leave out spin–orbit coupling.", "The remaining notes are on the crystal's structure and ground state.", "In our tests on compounds of Rh, Ir, Pd, Pt or Au with oxygen or a halogen, the gap in r²SCAN was typically 30 to 50% narrower than HSE06's, which may itself be too wide."], "values": {"highest_mode_slope_cm-1_per_GPa": 5.1, "highest_mode_gruneisen_parameter": 0.94, "least_gruneisen_parameter_of_modes_from_50_cm-1": 0.7, "modes": [{"frequency_cm-1": 82, "symmetry": "Eg", "allowed_in": "Raman", "gruneisen_parameter": 0.7, "slope_cm-1_per_GPa": 0.5, "kinetic_energy_and_motion": "Sr 87%"}, {"frequency_cm-1": 105, "symmetry": "A1g", "allowed_in": "Raman", "gruneisen_parameter": 2.8, "slope_cm-1_per_GPa": 2.8, "kinetic_energy_and_motion": "Sr 99%"}, {"frequency_cm-1": 105, "symmetry": "Eu", "allowed_in": "infrared", "gruneisen_parameter": 2.6, "slope_cm-1_per_GPa": 2.6, "kinetic_energy_and_motion": "Sr 79%, Pt 16%"}, {"frequency_cm-1": 112, "symmetry": "Eg", "allowed_in": "Raman", "gruneisen_parameter": 2.6, "slope_cm-1_per_GPa": 2.8, "kinetic_energy_and_motion": "Sr 99%"}, {"frequency_cm-1": 114, "symmetry": "A2g", "allowed_in": "neither Raman nor infrared", "gruneisen_parameter": 2.3, "slope_cm-1_per_GPa": 2.5, "kinetic_energy_and_motion": "Sr 97%"}, {"frequency_cm-1": 122, "symmetry": "A2u", "allowed_in": "infrared", "gruneisen_parameter": 2.1, "slope_cm-1_per_GPa": 2.5, "kinetic_energy_and_motion": "Sr 68%, Pt 27%"}, {"frequency_cm-1": 124, "symmetry": "Eu", "allowed_in": "infrared", "gruneisen_parameter": 1.1, "slope_cm-1_per_GPa": 1.4, "kinetic_energy_and_motion": "Pt 45%, Sr 43%"}, {"frequency_cm-1": 127, "symmetry": "Eu", "allowed_in": "infrared", "gruneisen_parameter": 2.0, "slope_cm-1_per_GPa": 2.4, "kinetic_energy_and_motion": "Pt 50%, Sr 36%; shifts PtO₆ groups"}, {"frequency_cm-1": 129, "symmetry": "A2u", "allowed_in": "infrared", "gruneisen_parameter": 2.7, "slope_cm-1_per_GPa": 3.4, "kinetic_energy_and_motion": "Sr 96%"}, {"frequency_cm-1": 147, "symmetry": "A1u", "allowed_in": "neither Raman nor infrared", "gruneisen_parameter": 0.7, "slope_cm-1_per_GPa": 1.0, "kinetic_energy_and_motion": "Pt 74%; shifts PtO₆ groups"}, {"frequency_cm-1": 154, "symmetry": "A1u", "allowed_in": "neither Raman nor infrared", "gruneisen_parameter": 2.6, "slope_cm-1_per_GPa": 3.9, "kinetic_energy_and_motion": "Sr 88%"}, {"frequency_cm-1": 158, "symmetry": "Eg", "allowed_in": "Raman", "gruneisen_parameter": 2.2, "slope_cm-1_per_GPa": 3.3, "kinetic_energy_and_motion": "Sr 99%"}, {"frequency_cm-1": 160, "symmetry": "A2g", "allowed_in": "neither Raman nor infrared", "gruneisen_parameter": 1.4, "slope_cm-1_per_GPa": 2.2, "kinetic_energy_and_motion": "Sr 95%"}, {"frequency_cm-1": 167, "symmetry": "Eu", "allowed_in": "infrared", "gruneisen_parameter": 1.4, "slope_cm-1_per_GPa": 2.2, "kinetic_energy_and_motion": "Sr 93%"}, {"frequency_cm-1": 179, "symmetry": "Eu", "allowed_in": "infrared", "gruneisen_parameter": 1.69, "slope_cm-1_per_GPa": 2.9, "kinetic_energy_and_motion": "Sr 88%"}, {"frequency_cm-1": 193, "symmetry": "A2g", "allowed_in": "neither Raman nor infrared", "gruneisen_parameter": 2.79, "slope_cm-1_per_GPa": 5.1, "kinetic_energy_and_motion": "O 97%; turns PtO₆ groups"}, {"frequency_cm-1": 197, "symmetry": "Eg", "allowed_in": "Raman", "gruneisen_parameter": 1.2, "slope_cm-1_per_GPa": 2.3, "kinetic_energy_and_motion": "Sr 97%"}, {"frequency_cm-1": 222, "symmetry": "A1g", "allowed_in": "Raman", "gruneisen_parameter": 2.68, "slope_cm-1_per_GPa": 5.7, "kinetic_energy_and_motion": "O 99%; turns PtO₆ groups"}, {"frequency_cm-1": 223, "symmetry": "A2u", "allowed_in": "infrared", "gruneisen_parameter": 1.14, "slope_cm-1_per_GPa": 2.4, "kinetic_energy_and_motion": "Sr 70%, Pt 19%"}, {"frequency_cm-1": 225, "symmetry": "A2g", "allowed_in": "neither Raman nor infrared", "gruneisen_parameter": 1.22, "slope_cm-1_per_GPa": 2.6, "kinetic_energy_and_motion": "Sr 92%"}, {"frequency_cm-1": 253, "symmetry": "Eg", "allowed_in": "Raman", "gruneisen_parameter": 1.68, "slope_cm-1_per_GPa": 4.0, "kinetic_energy_and_motion": "O 97%; turns PtO₆ groups"}, {"frequency_cm-1": 274, "symmetry": "A2u", "allowed_in": "infrared", "gruneisen_parameter": 1.34, "slope_cm-1_per_GPa": 3.5, "kinetic_energy_and_motion": "O 97%; bends PtO₆ groups"}, {"frequency_cm-1": 289, "symmetry": "Eg", "allowed_in": "Raman", "gruneisen_parameter": 1.69, "slope_cm-1_per_GPa": 4.7, "kinetic_energy_and_motion": "O 90%; turns PtO₆ groups"}, {"frequency_cm-1": 306, "symmetry": "Eu", "allowed_in": "infrared", "gruneisen_parameter": 0.99, "slope_cm-1_per_GPa": 2.9, "kinetic_energy_and_motion": "O 88%; bends PtO₆ groups"}, {"frequency_cm-1": 314, "symmetry": "A1u", "allowed_in": "neither Raman nor infrared", "gruneisen_parameter": 1.19, "slope_cm-1_per_GPa": 3.6, "kinetic_energy_and_motion": "O 98%; bends PtO₆ groups"}, {"frequency_cm-1": 334, "symmetry": "Eu", "allowed_in": "infrared", "gruneisen_parameter": 1.08, "slope_cm-1_per_GPa": 3.4, "kinetic_energy_and_motion": "O 93%; bends PtO₆ groups"}, {"frequency_cm-1": 348, "symmetry": "Eg", "allowed_in": "Raman", "gruneisen_parameter": 1.38, "slope_cm-1_per_GPa": 4.6, "kinetic_energy_and_motion": "O 95%; bends PtO₆ groups"}, {"frequency_cm-1": 375, "symmetry": "Eu", "allowed_in": "infrared", "gruneisen_parameter": 1.29, "slope_cm-1_per_GPa": 4.6, "kinetic_energy_and_motion": "O 98%; bends PtO₆ groups"}, {"frequency_cm-1": 375, "symmetry": "Eg", "allowed_in": "Raman", "gruneisen_parameter": 1.1, "slope_cm-1_per_GPa": 4.0, "kinetic_energy_and_motion": "O 100%; bends PtO₆ groups"}, {"frequency_cm-1": 376, "symmetry": "A2g", "allowed_in": "neither Raman nor infrared", "gruneisen_parameter": 1.24, "slope_cm-1_per_GPa": 4.5, "kinetic_energy_and_motion": "O 88%; bends PtO₆ groups"}, {"frequency_cm-1": 390, "symmetry": "A2u", "allowed_in": "infrared", "gruneisen_parameter": 1.16, "slope_cm-1_per_GPa": 4.3, "kinetic_energy_and_motion": "O 87%; bends PtO₆ groups"}, {"frequency_cm-1": 405, "symmetry": "Eu", "allowed_in": "infrared", "gruneisen_parameter": 1.16, "slope_cm-1_per_GPa": 4.5, "kinetic_energy_and_motion": "O 97%; bends PtO₆ groups"}, {"frequency_cm-1": 434, "symmetry": "A1g", "allowed_in": "Raman", "gruneisen_parameter": 1.01, "slope_cm-1_per_GPa": 4.2, "kinetic_energy_and_motion": "O 100%; bends PtO₆ groups"}, {"frequency_cm-1": 442, "symmetry": "A2u", "allowed_in": "infrared", "gruneisen_parameter": 1.3, "slope_cm-1_per_GPa": 5.5, "kinetic_energy_and_motion": "O 83%, Pt 15%; stretches Pt–O antisymmetrically"}, {"frequency_cm-1": 457, "symmetry": "Eu", "allowed_in": "infrared", "gruneisen_parameter": 1.2, "slope_cm-1_per_GPa": 5.2, "kinetic_energy_and_motion": "O 83%, Pt 17%; stretches Pt–O antisymmetrically"}, {"frequency_cm-1": 462, "symmetry": "A1u", "allowed_in": "neither Raman nor infrared", "gruneisen_parameter": 0.91, "slope_cm-1_per_GPa": 4.0, "kinetic_energy_and_motion": "O 88%; bends PtO₆ groups"}, {"frequency_cm-1": 492, "symmetry": "A1u", "allowed_in": "neither Raman nor infrared", "gruneisen_parameter": 1.23, "slope_cm-1_per_GPa": 5.8, "kinetic_energy_and_motion": "O 95%; stretches Pt–O antisymmetrically"}, {"frequency_cm-1": 510, "symmetry": "Eu", "allowed_in": "infrared", "gruneisen_parameter": 1.13, "slope_cm-1_per_GPa": 5.5, "kinetic_energy_and_motion": "O 89%; stretches Pt–O antisymmetrically"}, {"frequency_cm-1": 527, "symmetry": "Eg", "allowed_in": "Raman", "gruneisen_parameter": 1.01, "slope_cm-1_per_GPa": 5.1, "kinetic_energy_and_motion": "O 100%; stretches Pt–O antisymmetrically"}, {"frequency_cm-1": 541, "symmetry": "Eg", "allowed_in": "Raman", "gruneisen_parameter": 0.99, "slope_cm-1_per_GPa": 5.1, "kinetic_energy_and_motion": "O 100%; stretches Pt–O antisymmetrically"}, {"frequency_cm-1": 552, "symmetry": "A2g", "allowed_in": "neither Raman nor infrared", "gruneisen_parameter": 0.91, "slope_cm-1_per_GPa": 4.8, "kinetic_energy_and_motion": "O 100%; stretches Pt–O symmetrically"}, {"frequency_cm-1": 564, "symmetry": "A1g", "allowed_in": "Raman", "gruneisen_parameter": 0.94, "slope_cm-1_per_GPa": 5.1, "kinetic_energy_and_motion": "O 100%; stretches Pt–O symmetrically"}], "bulk_modulus_GPa": 105, "percent_change_of_axes_for_1_percent_of_volume": {"a": 0.37, "c": 0.26}}, "structure": {"cell": {"a": 9.749, "c": 11.913}, "sites": [["Sr", "6a", 0, 0, 0.25], ["Sr", "18e", 0.368, 0, 0.25], ["Pt", "6b", 0, 0, 0], ["O", "36f", 0.0272, 0.1852, 0.4]], "relaxed_in": "r²SCAN", "starting_structure": "a measured one from the Crystallography Open Database"}, "ground_state": {"method": "r²SCAN", "program": "dft", "energy_above_hull_meV_per_atom": 0, "magnetic_order": "none"}, "notes_on_the_results": {"notes": ["A separate calculation of its harmonic spectrum, by frozen waves, found no imaginary mode at its own wavevectors."]}, "run_times": {"this_property": ["r²SCAN relaxation in a fixed cell, 5 runs (22 atoms, 128 k-points): from 8 s (1 step) to 15 s (4 steps) on 16 vCPUs (AMD EPYC), summing to 58 s.", "r²SCAN DFPT Γ-point phonons with their ground state, 3 runs (22 atoms, 54 k-points): 30 to 95 s each on 16 vCPUs, summing to 3.0 min.", "Together these used 63 vCPU-minutes."]}}